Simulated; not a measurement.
{"formula": "CaHfGe2O7", "space_group": "C2", "property": "band gap", "method": {"name": "HSE06, without phonons or spin–orbit coupling, but for the values that name the coupling", "program": "dft"}, "notes": ["The change that spin–orbit coupling makes to the gap is from HSE06 made self-consistent with it."], "structure": {"cell": {"a": 6.995, "b": 8.765, "c": 4.871, "beta": 101.55}, "sites": [["Ca", "2a", 0, 0, 0], ["Hf", "2a", 0, 0.6055, 0], ["Ge", "4c", 0.2196, 0.2814, 0.42], ["O", "2b", 0, 0.2098, 0.5], ["O", "4c", 0.1109, 0.7907, 0.2673], ["O", "4c", 0.1874, 0.4514, 0.2303], ["O", "4c", 0.2299, 0.6336, 0.7959]], "relaxed_in": "r²SCAN", "starting_structure": "a calculated one from the Open Quantum Materials Database"}, "values": {"band_gap_eV": 5.89, "gap_type": "direct", "valence_top_at": "Γ", "conduction_bottom_at": "Γ", "least_direct_gap_eV": 5.89, "band_gap_with_spin_orbit_eV": 5.89, "least_direct_gap_with_spin_orbit_eV": 5.89}, "ground_state": {"method": "r²SCAN", "program": "dft", "energy_above_hull_meV_per_atom": 0, "band_gap_eV": 4.74, "band_gap_with_spin_orbit_eV": 4.74, "magnetic_order": "none"}, "notes_on_the_results": {"on_the_method": {"known_error": "In our tests on crystals other than halides to which it gave 4 to 6 eV, HSE06 missed 14 measured band gaps by 0.4 eV on average, nearly always too narrow, and 28 edges of absorption by as much, either way."}}, "run_times": {"this_property": ["HSE06 single point with band energies (11 atoms, 36 k-points, bands at 4 k-points): 16 s on 16 vCPUs (AMD EPYC).", "HSE06 single point (11 atoms, 24 k-points): 10 s on 16 vCPUs (AMD EPYC).", "HSE06+SOC single point (11 atoms, 24 k-points): 62 s on 16 vCPUs (AMD EPYC).", "Together these used 23 vCPU-minutes."]}}